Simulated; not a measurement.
{"series": "Loss of tBu from Se(tBu)Z as a radical, in the gas", "what_changes": "the ligand Z, which stays", "about": "These values are gathered from the members' own records, and the series may have further members that aren't given here. A pair of members is compared in the methods that have both. The methods disagree on it if two put it in opposite orders, each by more than any stated margin, and it's otherwise too close to tell if one is within that margin. Signs are counted likewise. A percentage is null where the mean size is within the margin. Agreement between methods doesn't show that they're right.", "quantities": [{"quantity": "the reaction's enthalpy at 298 K, in kJ/mol", "methods_and_checks": ["Single points, in Gaussian bases, on PBE0-D3(BJ) structures, with shared vibrational and spin–orbit terms. CCSD(T) is in a triple-zeta basis, with MP2's correction to quadruple zeta. A member may never have been made. The check that follows covers only the members that are marked as within it. On 36 measured main-group bond enthalpies (nearly all to H, halogens or alkyls, and none of them to Ga or In), ωB97M-V is off by a mean of 10 kJ/mol (3.1%), and passes the marks that were set beforehand."], "members": [{"member": "SeH(tBu) (Z = H)", "note": "It's within the check.", "ωB97M-V": 245.6, "PBE0-D3(BJ)": 239.6, "r²SCAN-D4": 227.2, "ωB97M(2)": 260.6, "CCSD(T)": 257.9}, {"member": "SeMe(tBu) (Z = Me)", "note": "It's within the check.", "ωB97M-V": 239.4, "PBE0-D3(BJ)": 231.6, "r²SCAN-D4": 218.5, "ωB97M(2)": 254.9, "CCSD(T)": 252.9}, {"member": "Se(tBu)2 (Z = tBu, tert-butyl)", "note": "It's within the check.", "ωB97M-V": 230.1, "PBE0-D3(BJ)": 221.1, "r²SCAN-D4": 207.8, "ωB97M(2)": 244.7, "CCSD(T)": 242.9}, {"member": "Se(tBu)Cl (Z = Cl)", "note": "It's within the check.", "ωB97M-V": 246.0, "PBE0-D3(BJ)": 237.6, "r²SCAN-D4": 224.5, "ωB97M(2)": 260.7, "CCSD(T)": 258.5}], "agreement": {"margin": 4.0, "all methods": {"on_each_member's_sign": {"agree": 4, "disagree": 0}, "on_each_pair's_order": {"agree": 5, "disagree": 0, "too_close_to_tell": 1}}, "PBE0-D3(BJ) against ωB97M-V": {"on_each_member's_sign": {"agree": 4, "disagree": 0}, "on_each_pair's_order": {"agree": 5, "disagree": 0, "too_close_to_tell": 1}, "mean_difference": -7.8, "mean_absolute_difference_as_percent_of_the_mean_size": 3.2, "mean_absolute_difference_in_changes_between_members_as_percent_of_their_mean_size": 17.8}, "r²SCAN-D4 against ωB97M-V": {"on_each_member's_sign": {"agree": 4, "disagree": 0}, "on_each_pair's_order": {"agree": 5, "disagree": 0, "too_close_to_tell": 1}, "mean_difference": -20.8, "mean_absolute_difference_as_percent_of_the_mean_size": 8.6, "mean_absolute_difference_in_changes_between_members_as_percent_of_their_mean_size": 22.8}, "ωB97M(2) against ωB97M-V": {"on_each_member's_sign": {"agree": 4, "disagree": 0}, "on_each_pair's_order": {"agree": 5, "disagree": 0, "too_close_to_tell": 1}, "mean_difference": 15.0, "mean_absolute_difference_as_percent_of_the_mean_size": 6.2, "mean_absolute_difference_in_changes_between_members_as_percent_of_their_mean_size": 5.6}, "CCSD(T) against ωB97M-V": {"on_each_member's_sign": {"agree": 4, "disagree": 0}, "on_each_pair's_order": {"agree": 5, "disagree": 0, "too_close_to_tell": 1}, "mean_difference": 12.8, "mean_absolute_difference_as_percent_of_the_mean_size": 5.3, "mean_absolute_difference_in_changes_between_members_as_percent_of_their_mean_size": 7.2}}}, {"quantity": "the length of the bond that breaks, in Å", "methods_and_checks": ["Relaxed in PBE0-D3(BJ), in the DFT code. On 33 measured gas-phase bond lengths, PBE0-D3(BJ) is off by a mean of 0.009 Å (0.5%), and passes the marks that were set beforehand."], "members": [{"member": "SeH(tBu) (Z = H)", "PBE0-D3(BJ)": 1.985}, {"member": "SeMe(tBu) (Z = Me)", "PBE0-D3(BJ)": 1.982}, {"member": "Se(tBu)2 (Z = tBu, tert-butyl)", "PBE0-D3(BJ)": 1.99}, {"member": "Se(tBu)Cl (Z = Cl)", "PBE0-D3(BJ)": 1.979}]}]}